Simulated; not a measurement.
{"formula": "C3H7NO7Zn", "space_group": "P2_12_12_1", "property": "refractive index and optical absorption", "method": {"name": "r²SCAN+rVV10 by independent particles, moved to HSE06's gap, without excitons, local fields, phonons or spin–orbit coupling", "program": "dft", "known_error": "In our tests on 54 crystals with direct gaps over 1.2 eV, it missed the refractive index measured below the gap by 3% on average, while Abbe numbers were about a quarter too high, and absorption near the edge was often only half the measured."}, "notes": ["The onsets share the error of HSE06's gap. In our tests on 19 crystals other than halides to which it gave over 6 eV, HSE06 missed the measured gap, mostly an edge of absorption, by 0.65 eV on average, and was usually too narrow.", "Coordinates of k are in the reciprocal axes of the conventional cell.", "The remaining notes are on the crystal's structure and ground state.", "The gap in r²SCAN+rVV10 is typically 20 to 30% too narrow, by our tests."], "values": {"refractive_index_at_long_wavelengths": 1.54, "electronic_permittivity": 2.38, "refractive_index_at_589_nm": 1.55, "refractive_index_at_589_nm_by_polarisation": {"along a": 1.57, "along b": 1.57, "along c": 1.53}, "birefringence_at_long_wavelengths": 0.04, "birefringence_at_589_nm": 0.041, "abbe_number": 61, "onset_of_direct_absorption_at_1_per_μm_eV": 6.52, "onset_above_band_gap_eV": 0.21, "onset_of_direct_absorption_at_10_per_μm_eV": 7.39, "direct_absorption_at_589_nm_per_μm": 0, "efficiency_of_an_ideal_solar_cell_0.5_μm_thick_by_direct_absorption_percent": 0.0}, "structure": {"cell": {"a": 7.634, "b": 7.695, "c": 12.705}, "sites": [["N", "4a", -0.0015, 0.1284, 0.2678], ["H", "4a", 0.0393, 0.6524, 0.7145], ["H", "4a", 0.0568, 0.0951, 0.3388], ["H", "4a", 0.0926, 0.7262, 0.2192], ["H", "4a", 0.0938, 0.1697, 0.2141], ["H", "4a", 0.0905, 0.8094, 0.0399], ["H", "4a", 0.2056, 0.5243, 0.2931], ["H", "4a", 0.2261, 0.6997, 0.4704], ["Zn", "4a", 0.0623, 0.9928, 0.5858], ["C", "4a", 0.0833, 0.2197, 0.7663], ["C", "4a", 0.1877, 0.2825, 0.039], ["C", "4a", 0.178, 0.7869, 0.9721], ["O", "4a", 0.0428, 0.3577, 0.0417], ["O", "4a", 0.0853, 0.4821, 0.2762], ["O", "4a", 0.1083, 0.3666, 0.8082], ["O", "4a", 0.1383, 0.6726, 0.9065], ["O", "4a", 0.1871, 0.1192, 0.4647], ["O", "4a", 0.19, 0.1481, 0.7048], ["O", "4a", 0.2427, 0.1848, 0.1121]], "relaxed_in": "r²SCAN+rVV10", "starting_structure": "a measured one from the Crystallography Open Database"}, "ground_state": {"method": "r²SCAN+rVV10", "program": "dft", "energy_above_hull_meV_per_atom": 222, "magnetic_order": "none"}, "notes_on_the_results": {"notes": ["Every transition is moved up by 1.55 eV, which makes the least direct gap 6.37 eV, as in HSE06. The band gap in HSE06 is 6.31 eV, and without phonons nothing is absorbed between the two.", "The transition across r²SCAN+rVV10's least direct gap, at a point near k = (0, 0.33, 0), is forbidden or nearly so: its Kane energy 2|p|²/m is under 0.01 eV. The first transition at that point whose mean Kane energy is 1 eV or more lies 1.74 eV higher.", "Some polarisation reaches 1 per μm at 6.43 eV, and at 6.63 eV all of them do, a spread of 0.20 eV. By axis, it is first reached at 6.59 eV along a, 6.63 eV along b and 6.43 eV along c.", "Up to 13 eV, the mean ε₂, smoothed by 0.1 eV, has peaks of 2.5 at 8.4 eV and 2.1 at 11.8 eV."]}, "run_times": {"this_property": ["HSE06 single point with band energies (76 atoms, 8 k-points, bands at 7 k-points): 41 s on 32 vCPUs (AMD EPYC).", "r²SCAN+rVV10 single point with independent-particle optics (76 atoms, 24 k-points, 12-point k-mesh for the optics, 338 bands, k·p interpolation between the k-points): 63 s on 16 vCPUs (AMD EPYC).", "r²SCAN+rVV10 single point with independent-particle optics (76 atoms, 24 k-points, 1 k-point for the optics, 123 empty bands): 59 s on 16 vCPUs (AMD EPYC).", "Together these used 54 vCPU-minutes."]}}